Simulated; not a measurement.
{"formula": "BeGeP2", "space_group": "I-42d", "property": "point defect", "of": {"defect": "Ge on P's site"}, "method": {"name": "r²SCAN supercell at one k-point, searched from several starting structures in PBEsol, corrected for its size, and set against HSE06's band edges", "program": "VASP 6.6.1, with our DFT code for the band edges and the permittivity, and pydefect 0.10.1 for the correction", "known_error": "This sort of defect wasn't checked systematically, but donors' levels deeper than 0.1 eV were 0.4 eV from measured ones on average, and anion vacancies' 0.6 eV; formation energies were 0.5 eV off for Schottky and Frenkel pairs, nearly all in halides, and a like calculation of neutral oxygen vacancies was 0.8 eV off."}, "notes": ["Charges from +1 to −1 were calculated, in a supercell of 48 atoms whose images lie 9.7 Å apart. There, at one mean-value k-point, away from Γ, VASP relaxed seven defect structures with PBEsol, and then, with r²SCAN, the best at each charge that the defect held. A relaxation stops, often at its first step in the second functional, once it is predicted to gain under 4 meV more in the first or 8 meV in the second, and that gain is counted. One that runs out of steps may have up to 50 meV left. The size correction (after Kumagai and Oba) uses a static permittivity of 10.6 to 10.9 by axis.", "The remaining notes are on the crystal's structure and ground state.", "The gap in r²SCAN is typically 20 to 30% too narrow, by our tests."], "caution": "Some of these results are doubtful; see the notes after them.", "structure": {"cell": {"a": 5.185, "c": 10.399}, "sites": [["Be", "4a", 0, 0, 0], ["Ge", "4b", 0, 0, 0.5], ["P", "8d", 0.2245, 0.25, 0.125]], "relaxed_in": "r²SCAN", "starting_structure": "a calculated one from the Materials Project"}, "values": {"host_band_gap_eV": 1.62, "stable_charges": [1, 0, -1], "transition_levels": [{"charges": "+1/0", "above_valence_band_eV": 0.07, "below_conduction_band_eV": 1.55}, {"charges": "0/-1", "above_valence_band_eV": 0.65, "below_conduction_band_eV": 0.96}], "formation_energy_with_fermi_level_at_valence_band_top_eV": {"+1": 1.21, "0": 1.28, "-1": 1.94}, "formation_energy_with_fermi_level_in_mid_gap_eV": 1.13, "growth_for_these_energies": {"favours_the_defect": "most", "chemical_potentials_from_elements_at_0_K_eV": {"Ge": 0.0, "P": -0.61}, "in_equilibrium_with": ["elemental Ge", "solid Be₃P₂ (structure by analogy)"]}, "opposite_growth": {"chemical_potentials_from_elements_at_0_K_eV": {"Ge": -0.16, "P": 0.0}, "in_equilibrium_with": ["elemental P", "solid BeP₂ from the Materials Project"], "adds_to_formation_energy_eV": 0.77}, "unpaired_electrons": {"+1": 0, "0": 1, "-1": 0}, "capture_of_a_carrier": {"charge_before": 0, "captures": "electron", "zero_phonon_line_eV": 0.96, "relaxation_energy_eV": 0.23, "mean_phonon_energy_meV": 54, "huang_rhys_factor": 4.3, "classical_barrier_to_nonradiative_capture_eV": 0.6, "emission_peak_if_radiative_eV": 0.74, "emission_width_at_300_K_eV": 0.3}}, "ground_state": {"method": "r²SCAN", "program": "our DFT code", "energy_above_hull_meV_per_atom": 0, "magnetic_order": "none"}, "notes_on_the_results": {"notes": ["Aligned by the mean electrostatic potential, HSE06's valence-band top lies 0.29 eV below r²SCAN's, and its conduction-band bottom 0.17 eV above r²SCAN's, whose gap is 1.16 eV with the supercell's settings. Unless it is said below, a deep level stays put while those edges move, so its depth changes by that edge's shift.", "At a charge of −1, it has 2 Be at 2.22 Å and 2 Ge at 2.39 Å, where P had 2 Be at 2.17 Å and 2 Ge at 2.33 Å. At a charge of 0, with one unpaired electron and 38% of the atoms' spin on one Ge, it has 2 Be at 2.25 to 2.37 Å and 2 Ge at 2.40 Å, where P had 2 Be at 2.17 Å and 2 Ge at 2.33 Å. At a charge of +1, it has 2 Be at 2.22 to 2.67 Å and 2 Ge at 2.41 Å, where P had 2 Be at 2.17 Å and 2 Ge at 2.33 Å.", "At a charge of 0 the defect can capture an electron from the conduction-band bottom, which frees 0.96 eV. The atoms then move, by 1.2 amu^½ Å in mass-weighted distance, and give 0.23 eV to phonons, so the emission peaks at 0.74 eV. Of that relaxation, 0.03 eV is the correction for the cell's size, mostly for the ions' polarisation beyond it. The motion and its forces are only those within the cell. By the forces that set off that motion, the phonons' mean energy is 54 meV, and so the Huang–Rhys factor is 4.3. That makes the band 0.26 eV wide at half its height in the cold, and 0.30 eV at 300 K. The two states' parabolas cross 0.60 eV up, which is the classical barrier to capture without light. Any error in HSE06's gap passes into these energies. Stiff modes rule the phonons' mean energy, so the Huang–Rhys factor is a lower bound. In our tests in GaN, this method's emission peaks were 0.15 to 0.9 eV too low.", "The level (+1/0) lies inside r²SCAN's own valence band, and would leave the gap if it moved with that edge to HSE06's. The level (+1/0) lies so near the valence-band top that the charge +1 may not be stable. Only the nearest neighbours are listed, so longer bonds may be left out."]}, "run_times": {"this_property": ["Our DFT code, r²SCAN single point (8 atoms, 75 k-points): 6 s on 4 vCPUs (AMD EPYC).", "Our DFT code, HSE06 single point with band energies (8 atoms, 147 k-points, bands at 1 k-point): 7.2 min on 16 vCPUs (AMD EPYC).", "Our DFT code, r²SCAN single point with band energies (8 atoms, 147 k-points, bands at 4 k-points): 7 s on 4 vCPUs (AMD EPYC).", "Our DFT code, r²SCAN DFPT Γ-point phonons, permittivity and Born charges with their ground state (8 atoms, 147 k-points, further k-points of its own for the field's response): 70 s on 4 vCPUs (Intel Xeon Platinum 8488C).", "pydefect, finite-size charge corrections, 8 runs: 2 to 3 s each on 4 vCPUs (AMD EPYC), summing to 21 s.", "Its runs, timed or not, include those on the perfect crystal, and any on an element, but not those behind its hull of competing phases."]}}